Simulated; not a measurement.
{"formula": "Fr2U3S8", "space_group": "C2/m", "property": "magnetic ground state among collinear orders", "method": {"name": "r²SCAN+rVV10", "program": "dft", "known_error": "On compounds of Ce, Yb and the actinides in our tests, it told rightly whether a magnet has a net moment or is an antiferromagnet in 29 of 41, and gave moments to 30 of 43 that have no magnetic order."}, "notes": ["The moments are spins alone, and a site's is that within a sphere whose radius is about 0.4 of its atom's shortest bond.", "A label such as U1 counts that element's sites, in the structure's order.", "The values with spin–orbit coupling rest on a further run, with no atom moved and the spins started along c. All the others leave it out. A small change in an actinide's spin doesn't show that the coupling matters little.", "Nearly all the compounds of Fr from which the hull is built are copies of like elements' compounds, so a missing competing phase is likelier than usual.", "A partly filled 5f shell has several states in r²SCAN, and a calculation can end in one that is up to 0.1 eV per atom above the lowest, with another gap and another ranking of the magnetic orders.", "The moments on uranium are the spins alone, without the orbital moment, which opposes the spin and is usually as large or larger. The real moments on uranium, and their order, may be quite different, or they may vanish.", "r²SCAN puts the filled 5f levels of uranium too high and the empty ones too low, so the real gap may be much wider than r²SCAN's.", "The ground state's two gaps alone don't show whether spin–orbit coupling has inverted the bands."], "caution": "Some of these results are doubtful; see the notes after them.", "values": {"magnetic_order": "antiferromagnetic", "kind_of_order_is_decided_in_this_method": true, "net_moment_μB_per_formula_unit": 0.0, "site_moments_μB": {"U1": [1.19, -1.19], "U2": [1.55, -1.55], "S1": [0.08, -0.08, 0.02, -0.02], "S2": [0.08, -0.08], "S3": [0.08, -0.08, 0.0]}, "with_spin_orbit": {"sizes_of_spin_moments_μB": {"U": {"from": 1.09, "to": 1.42}}}, "without_it_on_the_same_k_points": {"sizes_of_spin_moments_μB": {"U": {"from": 1.19, "to": 1.55}}}, "list_of_orders": [{"order": "spins opposed in none of the U2–U2 pairs at 3.92 Å, half of the U1–U2 pairs at 4.06 Å, none of the U2–U2 pairs at 4.20 Å and none of the U1–U2 pairs at 8.30 Å", "energy_meV_per_magnetic_atom": -1.5}, {"order": "the ground state's order (spins opposed in none of the U2–U2 pairs at 3.92 Å, half of the U1–U2 pairs at 4.06 Å, none of the U2–U2 pairs at 4.20 Å and half of the U1–U2 pairs at 8.30 Å)", "energy_meV_per_magnetic_atom": -1.4}, {"order": "spins opposed in none of the U2–U2 pairs at 3.92 Å, none of the U1–U2 pairs at 4.06 Å, none of the U2–U2 pairs at 4.20 Å and all of the U1–U2 pairs at 8.30 Å", "energy_meV_per_magnetic_atom": 0.0}, {"order": "parallel spins", "energy_meV_per_magnetic_atom": 0}, {"order": "spins opposed in all of the U2–U2 pairs at 3.92 Å, all of the U1–U2 pairs at 4.06 Å, none of the U2–U2 pairs at 4.20 Å and half of the U1–U2 pairs at 8.30 Å", "energy_meV_per_magnetic_atom": 22}]}, "structure": {"cell": {"a": 16.786, "b": 8.115, "c": 6.949, "beta": 107.43}, "sites": [["Fr", "4i", 0.2678, 0, 0.8325], ["U", "2a", 0, 0, 0], ["U", "4h", 0, 0.2587, 0.5], ["S", "4i", 0.0869, 0, 0.3932], ["S", "4i", 0.4031, 0, 0.5329], ["S", "8j", 0.0854, 0.2237, 0.883]], "relaxed_in": "r²SCAN+rVV10", "starting_structure": "a guess, made by putting other elements into another crystal's structure, with its cell estimated from like compounds, by learned potentials and a fit to DFT's volumes"}, "ground_state": {"method": "r²SCAN+rVV10", "program": "dft", "energy_above_hull_meV_per_atom": 31}, "notes_on_the_results": {"notes": ["By their coarse meshes of k-points, the list's energies can be several meV off.", "Spins are parallel out to 3.92 Å, and opposed in half of the U1–U2 pairs at 4.06 Å and in none of the U2–U2 pairs at 4.20 Å.", "This is the lowest state found from 14 collinear starts. The list's distances and energies, per U, are from rougher runs with fewer k-points, on the structure relaxed from parallel spins. With the full k-points, and relaxed only where that promised a gain, this state lies 1.5 meV per U below parallel spins. Relaxing this order promised next to no gain, so its structure is the one to which the parallel start relaxed. The list leaves out further states, from +2.8 up."]}}